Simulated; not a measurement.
{"formula": "Ni5PdZn6", "space_group": "Cmmm", "property": "relaxed structure and formation energy", "method": {"name": "r²SCAN", "program": "dft", "known_error": "On alloys and other crystals with few anions or none in our tests, it missed measured formation enthalpies by 0.05 eV per atom and volumes by 1.5% on average. Its competing phases and elements may have used any of our builds. Put on one zero, their energies agreed within 0.13 meV per atom in nine of ten, but about one magnetic run in fifty ended in another state."}, "notes": ["A learned potential took the relaxation's first steps, and DFT finished it. No distortion of lower symmetry was looked for, except any that an order of spins or orbitals brings, so the crystal may be unstable against one.", "The hull is built from a list of measured and predicted phases of these elements, in the same method. Most of those were relaxed by a learned potential and then loosely by DFT, which in a few left the potential's cell as it was.", "In our tests the cohesive energies of 22 transition metals missed by 0.4 eV per atom on average, and a compound carries its elements' errors in proportion.", "The states at the Fermi level are averaged over about 0.1 eV.", "A label such as Ni1 counts that element's sites, in the structure's order.", "The formation energy is relative to ferromagnetic fcc Ni, fcc Pd (ferromagnetic in r²SCAN, unlike the real metal; the moments lower that metal by about 10 meV per Pd atom) and hcp Zn.", "Our list of phases has no other structure of this formula, so none was compared."], "structure": {"cell": {"a": 3.848, "b": 11.57, "c": 6.463}, "sites": [["Ni", "2a", 0, 0, 0], ["Ni", "4i", 0, 0.3337, 0], ["Ni", "4j", 0, 0.3298, 0.5], ["Pd", "2d", 0, 0, 0.5], ["Zn", "4l", 0, 0.5, 0.2401], ["Zn", "8n", 0, 0.1696, 0.2445]], "relaxed_in": "r²SCAN", "before_relaxation": {"source": "a calculated one from the Alexandria database", "space_group": "Cmmm", "cell": {"a": 3.879, "b": 11.663, "c": 6.657}, "sites": [["Ni", "2a", 0, 0, 0], ["Ni", "4i", 0, 0.3336, 0], ["Ni", "4j", 0, 0.3295, 0.5], ["Pd", "2d", 0, 0, 0.5], ["Zn", "4l", 0, 0.5, 0.2406], ["Zn", "8n", 0, 0.1694, 0.2447]]}}, "values": {"formation_energy_eV_per_atom": -0.294, "energy_above_hull_meV_per_atom": 17, "cohesive_energy_eV_per_atom": 3.31, "band_gap_eV": 0.0, "states_at_fermi_level_per_eV_per_atom": 0.26, "unenhanced_sommerfeld_coefficient_mJ_per_K2_per_mol_of_atoms": 0.61, "density_g_per_cm3": 9.14, "volume_Å3_per_atom": 11.99, "magnetic_order": "none", "dimensions_of_bonding": 3, "is_polar": false, "nearest_neighbours_Å": {"Ni–Zn": 2.47, "Pd–Zn": 2.55}, "neighbours": {"Ni1": "8 Zn (4 at 2.47 and 4 at 2.52 Å) and 4 Ni at 2.72 Å [cuboctahedron]", "Ni2": "8 Zn (4 at 2.47 and 4 at 2.49 Å) and 4 Ni (2 at 2.72 and 2 at 2.73 Å) [cuboctahedron]", "Ni3": "8 Zn (2 at 2.48, 4 at 2.54 and 2 at 2.59 Å), 2 Ni at 2.67 Å and 2 Pd at 2.75 Å [cuboctahedron]", "Pd": "8 Zn (4 at 2.55 and 4 at 2.57 Å) and 4 Ni at 2.75 Å [cuboctahedron]", "Zn1": "6 Ni (4 at 2.47 and 2 at 2.59 Å), 2 Pd at 2.55 Å and 4 Zn at 2.75 Å", "Zn2": "7 Ni at 2.47 to 2.54 Å, 1 Pd at 2.57 Å and 4 Zn (2 at 2.68 and 2 at 2.75 Å)"}, "shortest_distances_of_other_pairs_Å": {"Pd–Pd": 3.85}, "lowest_mixture_of_other_formulas": [{"formula": "NiZn", "space_group": "P4/mmm", "share_of_atoms": 0.833, "formation_energy_eV_per_atom": -0.254, "structure_is_from": "the Materials Project"}, {"formula": "PdZn", "space_group": "P4/mmm", "share_of_atoms": 0.167, "formation_energy_eV_per_atom": -0.596, "structure_is_from": "the Materials Project"}], "energy_above_that_mixture_meV_per_atom": 17}, "notes_on_the_results": {"notes": ["The relaxed crystal is itself among the listed phases, one from Alexandria.", "No lower state came from starting with parallel spins."]}, "run_times": {"relaxation_and_ground_state": ["The learned potential PET-OMat, first guess at the structure, which DFT may not use (12 atoms): 11 s on 4 vCPUs (AMD EPYC).", "r²SCAN single point, 5 runs (12 atoms): from 14 s (216 k-points, light settings) to 29 s (600 k-points) on 4 vCPUs (AMD EPYC), summing to 1.7 min.", "r²SCAN relaxation (12 atoms, 240 k-points, 6 steps): 12 s on 16 vCPUs (AMD EPYC).", "r²SCAN single point with band energies (12 atoms, 288 k-points, bands at 244 k-points): 17 s on 16 vCPUs (AMD EPYC).", "Together these used 15 vCPU-minutes."]}}